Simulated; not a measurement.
{"material": "amorphous Ti₀.₆Hf₀.₄O₂ on GaSb", "family": "amorphous insulators on silicon, germanium and other cubic channels", "design": {"channel": "GaSb", "host": "Ti", "guest": "Hf", "share": 0.4, "nitrogen": 0}, "what": "one periodic stack of amorphous Ti₀.₆Hf₀.₄O₂ and GaSb(001), with two interfaces", "formula": "Ga48Hf20Ti30O112Sb40", "method": "A stack is periodic, with two abrupt interfaces on GaSb(001), and has no native oxide, interlayer, hydrogen or fixed charge. Both of the channel's faces end in Ga. The insulator has just enough extra anions to take the electrons of the faces' cut bonds. The insulator was melted and quenched between the faces by the learned potential PET-MAD, with every mass set to 25 u, under restraints that keep the channel whole, its back bonds free of anions, the anions apart and the film unpolarised. Then r²SCAN relaxed it for up to about eight steps at one k-point, with the channel's inner planes held, and lined up the two sides by the potentials at their atoms. The insulator's edges are medians over 6 cells of the glass alone, which PET-MAD quenched and r²SCAN relaxed. They are from PBE0 with 1/ε∞ of exact exchange, in one snapshot of PET-MAD's zero-point and 300 K vibrations. The channel's edges are HSE06's at r²SCAN's lattice, with the valence edge raised as spin–orbit coupling raises r²SCAN's. The code is our DFT code, but for the channel's lattice and spin–orbit shift and the glass's ε∞, which are VASP's.", "check_against_measurements": {"summary": "This method failed its check, against internal photoemission from one group on 12 channels and photoemission from seven groups on silicon. Between channels, a change in the insulator's conduction edge over the channel's valence edge was 0.68 eV off (root mean square), where 0.5 was allowed and predicting no change gives 0.70. A change of insulator was 0.69 eV off for electrons, against 0.64, and 0.87 for holes, against 0.92. Without silica, both were about twice as far off as predicting no change. Against internal photoemission, the conduction edges of insulators other than silica lay 0.5 eV too low on silicon, on average, and 0.5 eV too high on germanium. Barriers for holes were 0.7 eV too high on average, and Al₂O₃'s and HfO₂'s on silicon 0.9 to 2.3 eV too high. Nine of the alloy channels weren't compared, SiGe among them. The channel's gap, which the barrier for electrons subtracts, is unchecked, as are the density, the permittivity and the bonds.", "properties": {}}, "caveats": ["The potential feels no long-range field, and it sets where the ions near the interface end up, and so the interface's dipole. Melting eight pairs again in r²SCAN moved their mean barriers by up to 0.7 eV, and the standard errors leave that out.", "A stack has a gap if r²SCAN gives it over 0.3 eV at its one k-point. The others are averaged in, and the mean is unsound if they are the majority.", "By our own rule, a cell is partly crystallised if its cations' strongest Bragg peak is over half a perfect crystal's. Glassy ones have 0.15 to 0.4 of it, and some lie between.", "The hybrid's gaps of these glasses can miss those of real films by about 2 eV either way. Silica's is 9.9 eV against a measured 8.9 (Afanas'ev and Stesmans, 2000)."], "this_stack": {"electron_barrier_ev": 0.896, "hole_barrier_ev": 3.501, "r2scan_gap_at_one_k_point_ev": 0.776}, "mean_of_all_stacks": {"electron_barrier_ev": 0.994, "hole_barrier_ev": 3.404, "percent_with_a_gap": 100.0}, "partly_crystallised": false, "strongest_bragg_peak_of_the_cations": 0.169, "mean_atom_of_the_channel_faces": {"bonds_to_insulator_anions": 2.062, "bonds_to_insulator_cations": 0.125, "bonds_along_the_face": 0.0, "share_with_under_four_bonds": 0.0}, "largest_force_left_ev_angstrom": 0.093, "quench_ps": 14.4, "structure_from_learned_potential": {"lattice_angstrom": [[12.272, 0.0, 0.0], [0.0, 12.272, 0.0], [0.0, 0.0, 31.949]], "sites_fractional": [["Ga", 0.0229, 0.0229, 0.4726], ["Ga", 0.229, 0.2214, 0.4713], ["Ga", 0.9663, 0.4472, 0.4855], ["Ga", 0.2781, 0.7706, 0.4868], ["Ga", 0.4632, 0.9685, 0.4818], ["Ga", 0.7653, 0.2602, 0.4759], ["Ga", 0.5333, 0.4999, 0.4898], ["Ga", 0.726, 0.7125, 0.4916], ["Sb", 0.1171, 0.3718, 0.4312], ["Sb", 0.3757, 0.1138, 0.429], ["Sb", 0.1307, 0.8669, 0.4341], ["Sb", 0.3821, 0.6168, 0.441], ["Sb", 0.6248, 0.3744, 0.432], ["Sb", 0.8764, 0.1263, 0.4273], ["Sb", 0.6243, 0.8643, 0.4396], ["Sb", 0.8736, 0.6139, 0.4407], ["Ga", 0.9992, 0.251, 0.3814], ["Ga", 0.2451, 0.9941, 0.3833], ["Ga", 0.9977, 0.7459, 0.3877], ["Ga", 0.2519, 0.5024, 0.3877], ["Ga", 0.4979, 0.2476, 0.3844], ["Ga", 0.7446, 0.993, 0.3865], ["Ga", 0.4992, 0.7444, 0.3882], ["Ga", 0.7515, 0.5016, 0.3856], ["Sb", 0.125, 0.125, 0.3361], ["Sb", 0.375, 0.375, 0.3361], ["Sb", 0.125, 0.625, 0.3361], ["Sb", 0.375, 0.875, 0.3361], ["Sb", 0.625, 0.125, 0.3361], ["Sb", 0.875, 0.375, 0.3361], ["Sb", 0.625, 0.625, 0.3361], ["Sb", 0.875, 0.875, 0.3361], ["Ga", 0.0, 0.0, 0.2881], ["Ga", 0.25, 0.25, 0.2881], ["Ga", 0.0, 0.5, 0.2881], ["Ga", 0.25, 0.75, 0.2881], ["Ga", 0.5, 0.0, 0.2881], ["Ga", 0.75, 0.25, 0.2881], ["Ga", 0.5, 0.5, 0.2881], ["Ga", 0.75, 0.75, 0.2881], ["Sb", 0.125, 0.375, 0.2401], ["Sb", 0.375, 0.125, 0.2401], ["Sb", 0.125, 0.875, 0.2401], ["Sb", 0.375, 0.625, 0.2401], ["Sb", 0.625, 0.375, 0.2401], ["Sb", 0.875, 0.125, 0.2401], ["Sb", 0.625, 0.875, 0.2401], ["Sb", 0.875, 0.625, 0.2401], ["Ga", 0.0, 0.25, 0.1921], ["Ga", 0.25, 0.0, 0.1921], ["Ga", 0.0, 0.75, 0.1921], ["Ga", 0.25, 0.5, 0.1921], ["Ga", 0.5, 0.25, 0.1921], ["Ga", 0.75, 0.0, 0.1921], ["Ga", 0.5, 0.75, 0.1921], ["Ga", 0.75, 0.5, 0.1921], ["Sb", 0.125, 0.125, 0.144], ["Sb", 0.375, 0.375, 0.144], ["Sb", 0.125, 0.625, 0.144], ["Sb", 0.375, 0.875, 0.144], ["Sb", 0.625, 0.125, 0.144], ["Sb", 0.875, 0.375, 0.144], ["Sb", 0.625, 0.625, 0.144], ["Sb", 0.875, 0.875, 0.144], ["Ga", 0.9967, 0.0048, 0.096], ["Ga", 0.2488, 0.2558, 0.0934], ["Ga", 0.0046, 0.4975, 0.095], ["Ga", 0.2495, 0.7503, 0.0958], ["Ga", 0.4947, 0.0029, 0.0936], ["Ga", 0.7537, 0.249, 0.0975], ["Ga", 0.502, 0.4989, 0.097], ["Ga", 0.7424, 0.7564, 0.0971], ["Sb", 0.133, 0.3876, 0.0436], ["Sb", 0.3842, 0.1433, 0.0437], ["Sb", 0.129, 0.889, 0.0486], ["Sb", 0.3634, 0.6109, 0.0503], ["Sb", 0.6472, 0.3888, 0.0524], ["Sb", 0.8804, 0.137, 0.0469], ["Sb", 0.6135, 0.8682, 0.0476], ["Sb", 0.8817, 0.6409, 0.053], ["Ga", 0.028, 0.2442, 0.9973], ["Ga", 0.2279, 0.0447, 0.0014], ["Ga", 0.9676, 0.7958, 0.0066], ["Ga", 0.2143, 0.5523, 0.9874], ["Ga", 0.53, 0.2736, 0.0015], ["Ga", 0.7463, 0.0025, 0.0089], ["Ga", 0.4819, 0.7312, 0.0015], ["Ga", 0.7896, 0.5064, 0.0018], ["Ti", 0.3954, 0.4278, 0.7925], ["Hf", 0.6702, 0.1493, 0.923], ["Ti", 0.07, 0.6044, 0.7785], ["Ti", 0.7811, 0.5639, 0.754], ["Hf", 0.7986, 0.4547, 0.9042], ["O", 0.0529, 0.0997, 0.626], ["O", 0.9192, 0.3932, 0.5972], ["O", 0.5231, 0.1926, 0.7624], ["O", 0.254, 0.5029, 0.9299], ["Ti", 0.5356, 0.8466, 0.6266], ["O", 0.0531, 0.1197, 0.7155], ["O", 0.0799, 0.6111, 0.9802], ["O", 0.8569, 0.3544, 0.5083], ["O", 0.2073, 0.4437, 0.6737], ["Hf", 0.0092, 0.1317, 0.7749], ["O", 0.6951, 0.509, 0.9571], ["O", 0.0976, 0.5985, 0.7234], ["O", 0.5002, 0.3768, 0.9596], ["Ti", 0.5271, 0.5899, 0.7488], ["Hf", 0.9836, 0.6209, 0.9318], ["O", 0.3051, 0.272, 0.9179], ["O", 0.662, 0.0242, 0.5842], ["Hf", 0.3789, 0.1962, 0.7333], ["O", 0.4876, 0.4153, 0.7454], ["O", 0.1663, 0.7987, 0.9075], ["Ti", 0.6752, 0.8303, 0.753], ["O", 0.8896, 0.2162, 0.8063], ["Ti", 0.1268, 0.7047, 0.5757], ["O", 0.1271, 0.7298, 0.8044], ["Hf", 0.9454, 0.0332, 0.5669], ["O", 0.4763, 0.11, 0.6918], ["O", 0.9276, 0.7915, 0.833], ["Hf", 0.4126, 0.2666, 0.8719], ["O", 0.2641, 0.1076, 0.5975], ["O", 0.2957, 0.3224, 0.7642], ["O", 0.2763, 0.8281, 0.7305], ["O", 0.1766, 0.8169, 0.604], ["O", 0.6909, 0.289, 0.6047], ["O", 0.6422, 0.5091, 0.7901], ["O", 0.6601, 0.2685, 0.7116], ["Ti", 0.7954, 0.2445, 0.8508], ["Ti", 0.6502, 0.6393, 0.5753], ["Ti", 0.15, 0.5774, 0.6705], ["Ti", 0.5551, 0.4946, 0.9362], ["O", 0.3037, 0.3989, 0.8413], ["O", 0.6232, 0.668, 0.8524], ["Ti", 0.865, 0.7622, 0.5959], ["O", 0.881, 0.2328, 0.6808], ["Ti", 0.7473, 0.0022, 0.6309], ["O", 0.0492, 0.4752, 0.533], ["O", 0.7665, 0.2799, 0.9097], ["Ti", 0.0532, 0.4379, 0.5856], ["O", 0.7876, 0.8242, 0.7174], ["O", 0.1169, 0.9145, 0.846], ["O", 0.2032, 0.7, 0.5292], ["Hf", 0.2356, 0.7803, 0.8505], ["O", 0.8744, 0.9903, 0.676], ["Ti", 0.8426, 0.9013, 0.9352], ["O", 0.0185, 0.2907, 0.9435], ["Hf", 0.5392, 0.374, 0.5922], ["O", 0.869, 0.3907, 0.8503], ["O", 0.1544, 0.3237, 0.5991], ["Ti", 0.7385, 0.5521, 0.6648], ["O", 0.7915, 0.3958, 0.7601], ["O", 0.4959, 0.2006, 0.5952], ["O", 0.3181, 0.2361, 0.6729], ["O", 0.5321, 0.1798, 0.8963], ["Hf", 0.1515, 0.2318, 0.9153], ["O", 0.9501, 0.9895, 0.9173], ["O", 0.5496, 0.7369, 0.5874], ["O", 0.7666, 0.8336, 0.896], ["O", 0.1294, 0.1722, 0.8114], ["O", 0.3925, 0.3989, 0.6186], ["O", 0.4584, 0.5219, 0.8891], ["O", 0.8581, 0.9135, 0.597], ["Ti", 0.27, 0.3457, 0.6391], ["Hf", 0.2407, 0.0401, 0.8206], ["O", 0.2788, 0.0079, 0.6679], ["Ti", 0.3626, 0.6218, 0.9136], ["O", 0.3693, 0.8749, 0.5055], ["O", 0.7169, 0.2037, 0.528], ["O", 0.2869, 0.6837, 0.9636], ["Ti", 0.9097, 0.3841, 0.7924], ["O", 0.8445, 0.5873, 0.7033], ["Hf", 0.8385, 0.272, 0.5681], ["O", 0.8406, 0.6092, 0.8861], ["O", 0.5611, 0.7316, 0.7543], ["O", 0.9958, 0.813, 0.7452], ["O", 0.9827, 0.1976, 0.5532], ["O", 0.4928, 0.6255, 0.9563], ["O", 0.4563, 0.9634, 0.6131], ["Ti", 0.7741, 0.0228, 0.8107], ["O", 0.4443, 0.5681, 0.8033], ["O", 0.1042, 0.0023, 0.5623], ["O", 0.9825, 0.73, 0.5655], ["O", 0.8944, 0.4941, 0.9554], ["O", 0.097, 0.5707, 0.6131], ["O", 0.9319, 0.7604, 0.6502], ["O", 0.2754, 0.6178, 0.8629], ["O", 0.917, 0.9876, 0.5108], ["Hf", 0.1546, 0.1749, 0.5567], ["O", 0.6023, 0.9522, 0.7333], ["O", 0.7164, 0.8847, 0.808], ["O", 0.9515, 0.7775, 0.9469], ["O", 0.6445, 0.4609, 0.8842], ["Hf", 0.3995, 0.1017, 0.634], ["O", 0.6825, 0.2806, 0.8233], ["O", 0.723, 0.0958, 0.768], ["O", 0.1229, 0.3458, 0.8688], ["O", 0.1443, 0.4994, 0.8049], ["O", 0.647, 0.5607, 0.7122], ["Ti", 0.0168, 0.8611, 0.7988], ["O", 0.2573, 0.2619, 0.525], ["Ti", 0.7431, 0.2629, 0.6642], ["O", 0.4151, 0.8554, 0.9807], ["O", 0.4985, 0.3616, 0.8238], ["O", 0.518, 0.407, 0.5347], ["Hf", 0.1721, 0.3298, 0.8064], ["O", 0.1393, 0.1473, 0.9766], ["O", 0.6273, 0.6033, 0.5159], ["Ti", 0.6131, 0.0969, 0.7223], ["Ti", 0.5987, 0.1316, 0.5568], ["Hf", 0.1023, 0.952, 0.9074], ["Hf", 0.7783, 0.7324, 0.8474], ["O", 0.4641, 0.7871, 0.6701], ["Hf", 0.6228, 0.3366, 0.7685], ["Ti", 0.9253, 0.8481, 0.6943], ["O", 0.5215, 0.0674, 0.5189], ["O", 0.1163, 0.9863, 0.7755], ["O", 0.3737, 0.7711, 0.8985], ["O", 0.2252, 0.957, 0.9532], ["Ti", 0.9617, 0.1119, 0.67], ["O", 0.6121, 0.5167, 0.6082], ["O", 0.9211, 0.9991, 0.7978], ["O", 0.0339, 0.324, 0.7696], ["O", 0.2946, 0.0746, 0.7562], ["O", 0.8509, 0.8912, 0.9967], ["O", 0.0823, 0.9214, 0.6762], ["Ti", 0.3527, 0.7319, 0.6993], ["O", 0.761, 0.7354, 0.5485], ["O", 0.628, 0.1759, 0.9809], ["O", 0.7555, 0.0959, 0.8631], ["O", 0.7656, 0.6507, 0.6187], ["O", 0.6715, 0.8801, 0.645], ["O", 0.6875, 0.1041, 0.6687], ["O", 0.3946, 0.6068, 0.7243], ["O", 0.126, 0.1208, 0.4934], ["O", 0.7339, 0.0092, 0.9496], ["O", 0.7659, 0.688, 0.7829], ["Ti", 0.1916, 0.4919, 0.8764], ["Hf", 0.195, 0.9618, 0.7196], ["Ti", 0.5679, 0.5413, 0.8418], ["O", 0.3416, 0.1627, 0.8363], ["O", 0.8415, 0.1301, 0.6067], ["Ti", 0.3051, 0.8249, 0.9463], ["O", 0.3223, 0.9042, 0.8307], ["O", 0.1661, 0.0889, 0.885], ["O", 0.9293, 0.5388, 0.7843], ["Hf", 0.1661, 0.9726, 0.6218], ["O", 0.2539, 0.6728, 0.6626], ["O", 0.7626, 0.4128, 0.6626], ["O", 0.068, 0.565, 0.8847]]}, "structure_after_r2scan": {"lattice_angstrom": [[12.272, 0.0, 0.0], [0.0, 12.272, 0.0], [0.0, 0.0, 31.949]], "sites_fractional": [["Ga", 0.0232, 0.0231, 0.4705], ["Ga", 0.2305, 0.2201, 0.4697], ["Ga", 0.9666, 0.4461, 0.4832], ["Ga", 0.2764, 0.7694, 0.4855], ["Ga", 0.4623, 0.9647, 0.4783], ["Ga", 0.7651, 0.2596, 0.4732], ["Ga", 0.5321, 0.4991, 0.4863], ["Ga", 0.7261, 0.7109, 0.4886], ["Sb", 0.1182, 0.3701, 0.4306], ["Sb", 0.375, 0.1125, 0.4276], ["Sb", 0.1304, 0.8659, 0.4338], ["Sb", 0.381, 0.6164, 0.4405], ["Sb", 0.6258, 0.3737, 0.4299], ["Sb", 0.8774, 0.126, 0.4259], ["Sb", 0.6252, 0.8623, 0.4388], ["Sb", 0.8744, 0.6129, 0.4398], ["Ga", 0.9997, 0.2515, 0.3805], ["Ga", 0.2438, 0.9927, 0.3826], ["Ga", 0.998, 0.7458, 0.387], ["Ga", 0.2515, 0.5025, 0.387], ["Ga", 0.4974, 0.2466, 0.3834], ["Ga", 0.7441, 0.9924, 0.3858], ["Ga", 0.4987, 0.7435, 0.3875], ["Ga", 0.7525, 0.5018, 0.3845], ["Sb", 0.125, 0.125, 0.3361], ["Sb", 0.375, 0.375, 0.3361], ["Sb", 0.125, 0.625, 0.3361], ["Sb", 0.375, 0.875, 0.3361], ["Sb", 0.625, 0.125, 0.3361], ["Sb", 0.875, 0.375, 0.3361], ["Sb", 0.625, 0.625, 0.3361], ["Sb", 0.875, 0.875, 0.3361], ["Ga", 0.0, 0.0, 0.2881], ["Ga", 0.25, 0.25, 0.2881], ["Ga", 0.0, 0.5, 0.2881], ["Ga", 0.25, 0.75, 0.2881], ["Ga", 0.5, 0.0, 0.2881], ["Ga", 0.75, 0.25, 0.2881], ["Ga", 0.5, 0.5, 0.2881], ["Ga", 0.75, 0.75, 0.2881], ["Sb", 0.125, 0.375, 0.2401], ["Sb", 0.375, 0.125, 0.2401], ["Sb", 0.125, 0.875, 0.2401], ["Sb", 0.375, 0.625, 0.2401], ["Sb", 0.625, 0.375, 0.2401], ["Sb", 0.875, 0.125, 0.2401], ["Sb", 0.625, 0.875, 0.2401], ["Sb", 0.875, 0.625, 0.2401], ["Ga", 0.0, 0.25, 0.1921], ["Ga", 0.25, 0.0, 0.1921], ["Ga", 0.0, 0.75, 0.1921], ["Ga", 0.25, 0.5, 0.1921], ["Ga", 0.5, 0.25, 0.1921], ["Ga", 0.75, 0.0, 0.1921], ["Ga", 0.5, 0.75, 0.1921], ["Ga", 0.75, 0.5, 0.1921], ["Sb", 0.125, 0.125, 0.144], ["Sb", 0.375, 0.375, 0.144], ["Sb", 0.125, 0.625, 0.144], ["Sb", 0.375, 0.875, 0.144], ["Sb", 0.625, 0.125, 0.144], ["Sb", 0.875, 0.375, 0.144], ["Sb", 0.625, 0.625, 0.144], ["Sb", 0.875, 0.875, 0.144], ["Ga", 0.995, 0.0063, 0.0957], ["Ga", 0.2495, 0.2552, 0.0932], ["Ga", 0.0059, 0.4963, 0.0948], ["Ga", 0.2488, 0.7511, 0.0955], ["Ga", 0.4942, 0.0029, 0.0936], ["Ga", 0.7534, 0.2496, 0.0969], ["Ga", 0.5007, 0.5, 0.097], ["Ga", 0.7432, 0.7556, 0.0971], ["Sb", 0.1325, 0.3847, 0.0419], ["Sb", 0.3827, 0.1412, 0.0424], ["Sb", 0.1265, 0.8886, 0.0476], ["Sb", 0.363, 0.6119, 0.0488], ["Sb", 0.6446, 0.389, 0.0512], ["Sb", 0.8789, 0.1371, 0.0448], ["Sb", 0.613, 0.8665, 0.0468], ["Sb", 0.8821, 0.6395, 0.0521], ["Ga", 0.0266, 0.2426, 0.9949], ["Ga", 0.2256, 0.041, 0.0006], ["Ga", 0.968, 0.7936, 0.0055], ["Ga", 0.2177, 0.5481, 0.9873], ["Ga", 0.5272, 0.2723, 0.0004], ["Ga", 0.7468, 0.9986, 0.0084], ["Ga", 0.4848, 0.7305, 0.0001], ["Ga", 0.7862, 0.5053, 0.0018], ["Ti", 0.3987, 0.4264, 0.791], ["Hf", 0.6695, 0.1453, 0.9224], ["Ti", 0.0727, 0.6005, 0.7769], ["Ti", 0.7858, 0.5621, 0.7551], ["Hf", 0.8005, 0.4501, 0.9047], ["O", 0.0485, 0.099, 0.6251], ["O", 0.9168, 0.3941, 0.5943], ["O", 0.5246, 0.1919, 0.7597], ["O", 0.2595, 0.4985, 0.9291], ["Ti", 0.5356, 0.8469, 0.6228], ["O", 0.0382, 0.1279, 0.7139], ["O", 0.0847, 0.6084, 0.9784], ["O", 0.8566, 0.3537, 0.5059], ["O", 0.2079, 0.4411, 0.6717], ["Hf", 0.0089, 0.1296, 0.7739], ["O", 0.6949, 0.5066, 0.9556], ["O", 0.1004, 0.5988, 0.7214], ["O", 0.5007, 0.3731, 0.9565], ["Ti", 0.5314, 0.5906, 0.748], ["Hf", 0.9849, 0.6175, 0.9319], ["O", 0.3071, 0.266, 0.9157], ["O", 0.6569, 0.0193, 0.581], ["Hf", 0.3793, 0.1926, 0.7313], ["O", 0.4924, 0.4166, 0.7442], ["O", 0.1667, 0.7963, 0.9042], ["Ti", 0.6728, 0.8354, 0.7509], ["O", 0.8916, 0.2123, 0.8066], ["Ti", 0.1259, 0.7064, 0.5753], ["O", 0.1268, 0.7265, 0.8021], ["Hf", 0.9446, 0.0312, 0.5643], ["O", 0.4784, 0.112, 0.689], ["O", 0.9273, 0.7904, 0.8308], ["Hf", 0.4148, 0.2625, 0.8701], ["O", 0.2619, 0.1097, 0.597], ["O", 0.3006, 0.3192, 0.7627], ["O", 0.2814, 0.8174, 0.728], ["O", 0.1749, 0.8189, 0.6038], ["O", 0.689, 0.2939, 0.6018], ["O", 0.6463, 0.5071, 0.7889], ["O", 0.6605, 0.2709, 0.7098], ["Ti", 0.7959, 0.2415, 0.8507], ["Ti", 0.6463, 0.6394, 0.5717], ["Ti", 0.1507, 0.5743, 0.6685], ["Ti", 0.5555, 0.4918, 0.9341], ["O", 0.3072, 0.3959, 0.8395], ["O", 0.6247, 0.6681, 0.85], ["Ti", 0.8609, 0.7619, 0.5931], ["O", 0.8774, 0.2441, 0.672], ["Ti", 0.7444, 0.0033, 0.6272], ["O", 0.0491, 0.4734, 0.5312], ["O", 0.7657, 0.2768, 0.9092], ["Ti", 0.0513, 0.4383, 0.5838], ["O", 0.7862, 0.8243, 0.7159], ["O", 0.1173, 0.9128, 0.8431], ["O", 0.2015, 0.7004, 0.529], ["Hf", 0.2364, 0.7766, 0.8481], ["O", 0.8728, 0.9912, 0.6726], ["Ti", 0.8435, 0.8998, 0.9343], ["O", 0.0189, 0.2895, 0.9408], ["Hf", 0.5338, 0.3727, 0.587], ["O", 0.8695, 0.3877, 0.85], ["O", 0.1512, 0.3229, 0.597], ["Ti", 0.7508, 0.5637, 0.6665], ["O", 0.7944, 0.3927, 0.7594], ["O", 0.4961, 0.197, 0.5921], ["O", 0.3171, 0.2339, 0.6713], ["O", 0.5342, 0.1752, 0.8934], ["Hf", 0.1533, 0.2264, 0.9145], ["O", 0.9502, 0.9876, 0.9149], ["O", 0.5483, 0.7426, 0.5822], ["O", 0.7676, 0.8303, 0.8949], ["O", 0.1336, 0.1688, 0.8083], ["O", 0.3865, 0.3947, 0.6139], ["O", 0.4602, 0.5218, 0.8865], ["O", 0.855, 0.9121, 0.5941], ["Ti", 0.2672, 0.3417, 0.6367], ["Hf", 0.2413, 0.037, 0.8189], ["O", 0.281, 0.0055, 0.6667], ["Ti", 0.3641, 0.6212, 0.9122], ["O", 0.3677, 0.8743, 0.5032], ["O", 0.7151, 0.203, 0.5254], ["O", 0.2865, 0.6828, 0.9607], ["Ti", 0.9116, 0.3804, 0.7927], ["O", 0.8566, 0.5855, 0.7044], ["Hf", 0.838, 0.2719, 0.565], ["O", 0.8429, 0.6046, 0.8848], ["O", 0.5618, 0.733, 0.7532], ["O", 0.9943, 0.8126, 0.7433], ["O", 0.9821, 0.1966, 0.5509], ["O", 0.4926, 0.6233, 0.9541], ["O", 0.4523, 0.9626, 0.6107], ["Ti", 0.7738, 0.0235, 0.8083], ["O", 0.448, 0.5674, 0.8013], ["O", 0.1036, 0.0016, 0.5616], ["O", 0.9818, 0.7316, 0.5642], ["O", 0.8945, 0.4923, 0.9557], ["O", 0.0945, 0.5711, 0.6119], ["O", 0.9264, 0.762, 0.6489], ["O", 0.2744, 0.6136, 0.8615], ["O", 0.9166, 0.986, 0.5086], ["Hf", 0.1537, 0.1749, 0.5547], ["O", 0.6029, 0.9548, 0.7293], ["O", 0.7138, 0.8874, 0.805], ["O", 0.9548, 0.7758, 0.9451], ["O", 0.6475, 0.4601, 0.8827], ["Hf", 0.3999, 0.1017, 0.6317], ["O", 0.6845, 0.2768, 0.8221], ["O", 0.7265, 0.0977, 0.7647], ["O", 0.127, 0.3405, 0.8668], ["O", 0.1494, 0.496, 0.8016], ["O", 0.6553, 0.5675, 0.712], ["Ti", 0.0168, 0.86, 0.7966], ["O", 0.2575, 0.2609, 0.5236], ["Ti", 0.7376, 0.2727, 0.6605], ["O", 0.4182, 0.8525, 0.9773], ["O", 0.501, 0.3589, 0.822], ["O", 0.5153, 0.3996, 0.5293], ["Hf", 0.1757, 0.3266, 0.8051], ["O", 0.1397, 0.1452, 0.9744], ["O", 0.6262, 0.6029, 0.5123], ["Ti", 0.6155, 0.1006, 0.719], ["Ti", 0.5967, 0.1291, 0.5529], ["Hf", 0.1016, 0.9479, 0.9054], ["Hf", 0.7825, 0.727, 0.8481], ["O", 0.4673, 0.7812, 0.666], ["Hf", 0.625, 0.3344, 0.7677], ["Ti", 0.9242, 0.8503, 0.6926], ["O", 0.5201, 0.0667, 0.5149], ["O", 0.1162, 0.9849, 0.7718], ["O", 0.3734, 0.7687, 0.8958], ["O", 0.2229, 0.9535, 0.9515], ["Ti", 0.9544, 0.1174, 0.6674], ["O", 0.5991, 0.5176, 0.599], ["O", 0.9203, 0.9964, 0.7956], ["O", 0.035, 0.3211, 0.7694], ["O", 0.2976, 0.069, 0.7539], ["O", 0.8502, 0.8873, 0.9947], ["O", 0.0846, 0.9217, 0.6763], ["Ti", 0.3573, 0.7242, 0.6953], ["O", 0.7633, 0.7322, 0.5456], ["O", 0.6252, 0.176, 0.979], ["O", 0.7562, 0.0926, 0.8612], ["O", 0.7594, 0.651, 0.6166], ["O", 0.6705, 0.8794, 0.6422], ["O", 0.6886, 0.1082, 0.6654], ["O", 0.4023, 0.6016, 0.7205], ["O", 0.1277, 0.119, 0.4919], ["O", 0.7344, 0.0064, 0.9486], ["O", 0.7703, 0.6848, 0.783], ["Ti", 0.1945, 0.4867, 0.8767], ["Hf", 0.203, 0.9523, 0.7185], ["Ti", 0.5707, 0.5406, 0.8408], ["O", 0.3444, 0.1589, 0.8341], ["O", 0.836, 0.1264, 0.6015], ["Ti", 0.3061, 0.8237, 0.9443], ["O", 0.3215, 0.8989, 0.826], ["O", 0.1665, 0.0848, 0.8828], ["O", 0.9326, 0.5352, 0.7844], ["Hf", 0.1641, 0.9748, 0.6216], ["O", 0.258, 0.6653, 0.6587], ["O", 0.7544, 0.4235, 0.6596], ["O", 0.0699, 0.5572, 0.8855]]}, "definitions": "The barrier for holes is the channel's valence edge less the insulator's, and that for electrons is the insulator's conduction edge less the channel's. By our own rule, the glass's valence edge passes over one filled level for every 20 anions, which in oxides usually puts it 0.2 to 0.7 eV under the highest, and with nitrogen can put it further. Its conduction edge passes over up to as many empty levels that are spread over fewer than ten atoms.", "run_times": ["r²SCAN and HSE06 on the channel's crystal in our DFT code (8 atoms): 64 s on 16 vCPUs (AMD EPYC).", "melt, quench and vibrations of the glass with PET-MAD, 6 runs (105 atoms): 894 to 1,101 s each on 4 vCPUs (Intel Xeon).", "r²SCAN relaxation of the glass in our DFT code, 6 runs (105 atoms): 194 to 494 s each on 16 vCPUs (AMD EPYC).", "levels of the glass in our DFT code, once with HSE06 and twice with dielectric-dependent PBE0, 6 runs (105 atoms): 345 to 821 s each on 16 vCPUs (AMD EPYC, Intel Xeon).", "melt and quench of the insulator on the channel with PET-MAD, 10 runs (250 atoms): 486 to 1,178 s each on 16 vCPUs (AMD EPYC, Intel Xeon).", "r²SCAN relaxation of the stack in our DFT code, 10 runs (250 atoms): 453 to 1,025 s each on 16 vCPUs (AMD EPYC, Intel Xeon)."]}